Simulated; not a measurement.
{"formula": "MoO2", "space_group": "P4_2/mnm", "property": "Raman spectrum", "method": {"name": "harmonic modes at Γ, from force constants by displacements in r²SCAN+U", "program": "The DFT code, with our own scripts for the modes and their symmetries", "known_error": "In our tests on 8 metals, half of 23 measured Raman lines were met within 2.1%, but three were 13 to 15% off."}, "notes": ["Only a few kinds of bond are examined in naming a mode's motion, so it may also stretch others.", "The lines' areas aren't calculated.", "Scattering by magnons is left out.", "The k-points can move a metal's low modes far: in our tests a denser mesh raised one by half in one metal, and made a large imaginary one real in another.", "The remaining notes are on the crystal's structure and ground state.", "r²SCAN+U can choose the wrong magnetic order, or give one to a crystal that really has none."], "caution": "Some of these results are doubtful; see the notes after them.", "values": {"lines_allowed_by_symmetry": 4, "strongest_line_cm-1": null, "strongest_line_percent_of_area": null, "strongest_line_efficiency_1e-9_per_cm_per_sr": null, "total_efficiency_1e-9_per_cm_per_sr": null, "lines": [{"frequency_cm-1": 156, "symmetry": "B1g", "kinetic_energy_and_motion": "O 100%"}, {"frequency_cm-1": 430, "symmetry": "Eg", "kinetic_energy_and_motion": "O 100%; stretches Mo–O"}, {"frequency_cm-1": 519, "symmetry": "B2g", "kinetic_energy_and_motion": "O 100%; stretches Mo–O"}, {"frequency_cm-1": 565, "symmetry": "A1g", "kinetic_energy_and_motion": "O 100%; stretches Mo–O"}], "optical_modes_by_where_symmetry_allows_them": {"Raman": "A1g + B1g + B2g + Eg", "infrared": "A2u + 3Eu", "neither Raman nor infrared": "A2g + 2B1u"}}, "structure": {"cell": {"a": 4.655, "c": 3.201}, "sites": [["Mo", "2a", 0, 0, 0], ["O", "4f", 0.3033, 0.3033, 0]], "relaxed_in": "r²SCAN+U (U = 2.7 eV on Mo)", "starting_structure": "a calculated one from the Materials Project"}, "ground_state": {"method": "r²SCAN+U", "program": "dft", "energy_above_hull_meV_per_atom": 0, "magnetic_order": "ferromagnetic"}, "notes_on_the_results": {"notes": ["In r²SCAN+U the crystal has no gap, so any laser would be in resonance.", "A separate calculation of its harmonic spectrum, by frozen waves, found no imaginary mode at its own wavevectors.", "The remaining notes are on the crystal's structure and ground state.", "Learned potentials relaxed some other structures of this formula and put them higher, and DFT didn't calculate them, so one may still be lower.", "The crystal comes out as a metal with its U, which suits insulators: a U favours moments, and an order of charges or orbitals that would open a gap can be missed.", "A U works against bonds between atoms of Mo or W, and favours moments in their place: in our tests with r²SCAN, it removed the pairs of MoO₂'s measured structure, and took the real La₂Mo₂O₇ from 9 to 67 meV per atom above the hull. Here such atoms have moments and lie near enough to bond, so those moments, the structure and any gap may be false, and the crystal may seem more stable than it is."]}, "run_times": {"this_property": ["r²SCAN+U finite-difference Γ-point phonons with their ground state (6 atoms, 1,296 k-points, spin-polarised): 1.9 min on 16 vCPUs (AMD EPYC)."]}}